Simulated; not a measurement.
{"formula": "BiNbO4", "space_group": "P-1", "property": "point defect", "of": {"defect": "Sn on Bi's site", "site": ["Bi", "2i", 0.2169, 0.1667, 0.1264]}, "method": {"name": "r²SCAN supercell at one k-point, searched from several starting structures in PBEsol, relaxed in VASP, given its energies by single points in our DFT code, corrected for its size, and set against HSE06's band edges", "program": "VASP 6.6.1 for the supercells' structures, with our DFT code for their energies, our DFT code for the band edges and the permittivity, and pydefect 0.10.1 for the correction", "known_error": "Twenty donors' levels were 0.15 eV from measured ones on average, but the seven deeper than 0.1 eV were 0.4 off and the worst 1.4; formation energies were 0.5 eV off for Schottky and Frenkel pairs, nearly all in halides, and a like calculation of neutral oxygen vacancies was 0.8 eV off. All those tests but the oxygen vacancies' had VASP's energies for the supercells, and not our DFT code's. The cells weren't relaxed again in our DFT code, which would usually change the energies only slightly. A capture's relaxation and emission peak are more sensitive to that."}, "notes": ["Only the nearest neighbours are listed, so longer bonds may be left out. In such a compound of Bi and Nb, HSE06's gap may be too wide as well as too narrow, and the levels' depths err with it. The edges' error also passes into the formation energies of charged states, and of those with a shallow or localised carrier.", "The remaining notes are on the crystal's structure and ground state.", "A real form can lie above another if it is made at high pressure or temperature. DFT can also misrank two forms, as r²SCAN puts rutile above anatase, and hcp Co above bcc.", "With spin–orbit coupling a gap in r²SCAN is usually too narrow, so it needn't be nearer the real one than the gap without."], "caution": "The crystal's structure or ground state is in some doubt; see the notes after the results.", "structure": {"cell": {"a": 5.543, "b": 7.651, "c": 7.973, "alpha": 77.79, "beta": 89.74, "gamma": 92.86}, "sites": [["Bi", "2i", 0.2169, 0.1667, 0.1264], ["Bi", "2i", 0.2651, 0.1219, 0.6282], ["Nb", "2i", 0.255, 0.6747, 0.1779], ["Nb", "2i", 0.2768, 0.6554, 0.6783], ["O", "2i", 0.0386, 0.8442, 0.6472], ["O", "2i", 0.0626, 0.4534, 0.7177], ["O", "2i", 0.0586, 0.894, 0.1765], ["O", "2i", 0.2011, 0.6704, 0.9515], ["O", "2i", 0.3434, 0.6808, 0.4472], ["O", "2i", 0.4209, 0.448, 0.2286], ["O", "2i", 0.4599, 0.1701, 0.8612], ["O", "2i", 0.4943, 0.104, 0.3219]], "relaxed_in": "r²SCAN", "starting_structure": "a measured one from the Crystallography Open Database"}, "values": {"host_band_gap_eV": 3.84, "stable_charges": [1, -1], "transition_levels": [{"charges": "+1/-1", "above_valence_band_eV": 2.41, "below_conduction_band_eV": 1.43}], "formation_energy_with_fermi_level_at_valence_band_top_eV": {"+1": -1.52, "0": 1.33, "-1": 3.3}, "formation_energy_with_fermi_level_in_mid_gap_eV": 0.4, "growth_for_these_energies": {"favours_the_defect": "most", "chemical_potentials_from_elements_at_0_K_eV": {"Sn": -0.72, "Bi": 0.0}, "in_equilibrium_with": ["elemental Bi", "solid Nb₂O₅ from the Materials Project", "solid SnO₂ from the Materials Project"]}, "capture_of_a_carrier": {"charge_before": -1, "captures": "hole", "zero_phonon_line_eV": 1.97, "relaxation_energy_eV": 0.9, "mean_phonon_energy_meV": 55, "huang_rhys_factor": 16.3, "classical_barrier_to_nonradiative_capture_eV": 0.32, "emission_peak_if_radiative_eV": 1.08, "emission_width_at_300_K_eV": 0.59}}, "ground_state": {"method": "r²SCAN", "program": "our DFT code", "energy_above_hull_meV_per_atom": 8, "magnetic_order": "none"}, "notes_on_the_results": {"notes": ["Charges from +1 to −1 were calculated, in a supercell of 72 atoms whose images lie 9.7 Å apart. There, at one mean-value k-point, away from Γ, VASP relaxed ten defect structures with PBEsol, and then, with r²SCAN, the best at each charge that the defect held. A relaxation stops, often at its first step in the second functional, once it is predicted to gain under 4 meV more in the first or 8 meV in the second, and that gain is counted. One that runs out of steps may have up to 50 meV left. The size correction (after Kumagai and Oba) uses a static permittivity of 23 to 68 by axis. Of two sites it is on the one that is lowest at a charge of −1, by 0.05 eV in PBEsol. Its other charges were started only there, and on another site its levels may differ.", "Aligned by the mean electrostatic potential, HSE06's valence-band top lies 0.48 eV below r²SCAN's, and its conduction-band bottom 0.33 eV above r²SCAN's, whose gap is 3.03 eV with the supercell's settings. These values leave out spin–orbit coupling, which narrows the ground state's gap by 0.11 eV. Unless it is said below, a deep level stays put while those edges move, so its depth changes by that edge's shift.", "The formation energies and levels are from single points in our DFT code with r²SCAN, at the same k-point, on the structures that VASP relaxed: the perfect cell's and the defect's at charges of +1, 0 and −1. The elements' energies are our DFT code's too, as the chemical potentials are. The structures, the spins, the orbitals that decide which states count and the relaxation that follows a capture are VASP's. So are r²SCAN's own gap and band edges above, and the energy by which the perfect crystal traps a carrier, which therefore compares only roughly with the energies here.", "The level (+1/−1) takes more than one electron at once (negative U), and there the charge 0 lies 0.44 eV higher.", "At a charge of −1, it has 5 O at 2.20 to 2.68 Å, where Bi had 5 O at 2.18 to 2.66 Å. At a charge of +1, it has 6 O at 2.06 to 2.21 Å, where Bi had 4 O at 2.18 to 2.50 Å.", "At a charge of −1 the defect can capture a hole from the valence-band top, which frees 1.97 eV. The atoms then move, by 2.8 amu^½ Å in mass-weighted distance, and give 0.90 eV to phonons, so the emission peaks at 1.08 eV. Of that relaxation, 0.27 eV is the correction for the cell's size, mostly for the ions' polarisation beyond it. The motion and its forces are only those within the cell. By the forces that set off that motion, the phonons' mean energy is 55 meV, and so the Huang–Rhys factor is 16. That makes the band 0.52 eV wide at half its height in the cold, and 0.59 eV at 300 K. The two states' parabolas cross 0.32 eV up, which is the classical barrier to capture without light. Any error in HSE06's gap passes into these energies. This capture is at the level (0/−1), 1.97 eV above the valence-band top and 1.87 eV below the conduction-band bottom. That isn't among the levels above, since the state at a charge of 0 misses being stable by 0.44 eV where it comes nearest. In that state, with one unpaired electron and 42% of the atoms' spin on one Sn, it has 5 O at 2.09 to 2.47 Å, where Bi had 5 O at 2.18 to 2.66 Å. Stiff modes rule the phonons' mean energy, so the Huang–Rhys factor is a lower bound. The hole is taken from its band's edge, though by this method it first traps itself in this crystal, by perhaps 0.29 eV, which would lower the zero-phonon line by as much. In our tests in GaN, this method's emission peaks were 0.15 to 0.9 eV too low.", "O₂ is taken as no richer than at 1000 K and 1 bar, and all else is at 0 K. With the Fermi level less than 1.52 eV above the valence-band top, or less than 0.54 eV below the conduction-band bottom, its energy is below zero, so it would form until it had pushed the Fermi level back.", "The remaining notes are on the crystal's structure and ground state.", "The crystal lies 8 meV per atom above another structure of this formula, a measured one (COD 1532718) in space group Pnna.", "Without spin–orbit coupling, a wide gap in r²SCAN of an oxide of Bi is typically within about 10% of the measured edge of absorption."]}, "run_times": {"this_property": ["Our DFT code, r²SCAN single point, 5 runs: from 16 s (24 atoms, 30 k-points) to 56 s (72 atoms, 1 k-point, spin-polarised) on 4 vCPUs, summing to 2.5 min.", "Our DFT code, HSE06 single point with band energies (24 atoms, 18 k-points, bands at 1 k-point): 85 s on 16 vCPUs (AMD EPYC).", "Our DFT code, r²SCAN single point with band energies (24 atoms, 64 k-points, bands at 4 k-points): 11 s on 16 vCPUs (AMD EPYC).", "Our DFT code, r²SCAN DFPT Γ-point phonons, permittivity and Born charges with their ground state (24 atoms, 30 k-points, further k-points of its own for the field's response): 92 s on 16 vCPUs (AMD EPYC).", "pydefect, finite-size charge corrections, 10 runs: 2 to 3 s each on 4 vCPUs, summing to 22 s.", "Its runs, timed or not, include those on the perfect crystal, and any on an element, but not those behind its hull of competing phases."]}}